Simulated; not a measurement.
{"formula": "ZnSb", "space_group": "P2_1/c", "property": "Bader charges", "method": {"name": "r²SCAN+rVV10, with Bader's analysis of the density", "program": "our DFT code", "known_error": "In our tests on over 100 crystals, our DFT code's and VASP's mean charges of an element differed by 0.01 e in the median, and by about 0.3 e at most, in perchlorates, where our DFT code's match a calculation with all the electrons."}, "notes": ["A Bader charge is not an oxidation state: in a salt it's usually smaller, and in an alloy it also counts how the atoms share the space.", "Our own script averages the atoms' charges, and gives any maximum of the density on a bond between two like atoms of a non-metal or metalloid to those atoms.", "The values leave out spin–orbit coupling."], "caution": "The crystal's structure or ground state is in some doubt; see the notes after the results.", "values": {"mean_charges_e": {"Zn": 0.3, "Sb": -0.3}, "mean_basin_volumes_Å3": {"Zn": 17.6, "Sb": 32.7}}, "structure": {"cell": {"a": 4.534, "b": 6.418, "c": 8.224, "beta": 122.83}, "sites": [["Zn", "4e", 0.2023, 0.0937, 0.1668], ["Sb", "4e", 0.1195, 0.6529, 0.1496]], "relaxed_in": "r²SCAN+rVV10", "starting_structure": "a calculated one from the Open Quantum Materials Database"}, "ground_state": {"method": "r²SCAN+rVV10", "program": "our DFT code", "energy_above_hull_meV_per_atom": 6, "magnetic_order": "none"}, "notes_on_the_results": {"notes": ["The remaining notes are on the crystal's structure and ground state.", "The crystal lies 6 meV per atom above another structure of this formula, a measured one (COD 9008882) in space group Pbca.", "In r²SCAN+rVV10, a gap as narrow as this crystal's is often half the real one, or less."]}, "run_times": {"this_property": ["Our DFT code, r²SCAN+rVV10 single point with Bader charges (8 atoms, 200 k-points): 27 s on 4 vCPUs (AMD EPYC)."]}}